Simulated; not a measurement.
{"formula": "TbS2", "space_group": "P2_1/c", "property": "band gap", "method": {"name": "HSE06, without phonons or spin–orbit coupling", "program": "our DFT code", "known_error": "In our tests on six semiconductors with 4f electrons in the core, HSE06's gap was narrower than the measured one, mostly an edge of absorption, by 0.35 eV on average and by up to 0.6."}, "notes": ["Real 4f levels can lie within the gap, and absorb light below it.", "Coordinates of k are in the reciprocal axes of the conventional cell.", "The remaining notes are on the crystal's structure and ground state.", "Tb is calculated as trivalent, with its 4f electrons held in the core, so their moment and levels are left out. Its PAW file is pslibrary's, regenerated with an added f projector that was set by agreement with VASP."], "structure": {"cell": {"a": 7.911, "b": 3.918, "c": 7.863, "beta": 90.13}, "sites": [["Tb", "4e", 0.2249, 0.2116, 0.3709], ["S", "4e", 0.1315, 0.7385, 0.1256], ["S", "4e", 0.4967, 0.6604, 0.3897]], "relaxed_in": "r²SCAN", "starting_structure": "a calculated one from the Materials Project"}, "values": {"band_gap_eV": 1.05, "gap_type": "indirect", "valence_top_at": "zone-boundary point k = (0.5, 0.5, −0.5)", "conduction_bottom_at": "Γ", "least_direct_gap_eV": 1.87, "least_direct_gap_at": "Γ"}, "ground_state": {"method": "r²SCAN", "program": "our DFT code", "energy_above_hull_meV_per_atom": 0, "band_gap_eV": 0.63, "magnetic_order_without_4f_moments": "none"}, "run_times": {"this_property": ["Our DFT code, HSE06 single point with band energies (12 atoms, 72 k-points, bands at 2 k-points): 2.4 min on 16 vCPUs (AMD EPYC)."]}}